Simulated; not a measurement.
{"formula": "NdRhSn", "space_group": "P-62m", "property": "Bader charges", "method": {"name": "r²SCAN, with Bader's analysis of the density", "program": "our DFT code", "known_error": "In our tests on ten compounds of lanthanides with 4f in the core, our DFT code's charge on the lanthanide was 0.03 to 0.08 e higher than VASP's, and no other element's differed by more."}, "notes": ["Sites are numbered by element in the order of the structure's list, and are given only where an element's atoms differ by 0.05 e or more.", "A Bader charge is not an oxidation state: in a salt it's usually smaller, and in an alloy it also counts how the atoms share the space.", "Our own script averages the atoms' charges, and gives any maximum of the density on a bond between two like atoms of a non-metal or metalloid to those atoms.", "Electrons between the atoms, as in an electride, count as an atom's unless the density has a maximum there.", "The values leave out spin–orbit coupling.", "The remaining notes are on the crystal's structure and ground state.", "Nd is calculated as trivalent, with its 4f electrons held in the core, so their moment and levels are left out. Its PAW file is pslibrary's, regenerated with an added f projector that was set by agreement with VASP.", "The ground state's values with spin–orbit coupling are our DFT code's without it, plus the changes that VASP finds in r²SCAN, since our DFT code can't add it with our PAW files that hold 4f electrons in the core."], "caution": "The crystal's structure or ground state is in some doubt; see the notes after the results.", "structure": {"cell": {"a": 7.447, "c": 4.165}, "sites": [["Nd", "3f", 0.4136, 0, 0], ["Rh", "1a", 0, 0, 0], ["Rh", "2d", "1/3", "2/3", 0.5], ["Sn", "3g", 0.7513, 0, 0.5]], "relaxed_in": "r²SCAN", "starting_structure": "a calculated one from the Materials Project"}, "values": {"mean_charges_e": {"Nd": 1.47, "Rh": -1.28, "Sn": -0.19}, "charges_of_unlike_sites_e": {"Rh1": -1.13, "Rh2": -1.35}, "mean_basin_volumes_Å3": {"Nd": 19.7, "Rh": 23.5, "Sn": 23.5}}, "ground_state": {"method": "r²SCAN", "program": "our DFT code", "energy_above_hull_meV_per_atom": 0, "magnetic_order_without_4f_moments": "none"}, "notes_on_the_results": {"notes": ["The remaining notes are on the crystal's structure and ground state.", "Learned potentials relaxed some other structures of this formula and put them higher, and DFT didn't calculate them, so one may still be lower."]}, "run_times": {"this_property": ["Our DFT code, r²SCAN single point with Bader charges (9 atoms, 588 k-points): 49 s on 4 vCPUs (AMD EPYC)."]}}